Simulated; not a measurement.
{"title": "Next cycle's ligand exchange, on α-cristobalite SiO₂(101) with 4.9 single silanols per nm²: first TaCl₅ binds at O–H and loses Cl as HCl; then H₂O replaces the grafted group's Cl with OH, releasing HCl (four times); and in this step Zr(NMe₂)₄ binds at the grafted group's O–H and loses NMe₂ as HNMe₂", "sort": "next cycle's ligand exchange", "process": "Steps of this sort occur in a precursor's half-cycle of atomic layer deposition. These molecules and this surface are one of many combinations that were calculated for comparison, and need not be a working process.", "equation": "Ta–O–H* + Zr(NMe₂)₄ → Ta–O–Zr(NMe₂)₃* + HNMe₂", "notation": "A star marks what is bound to the surface. The atoms before a grafted atom count the surface's hydrogens that its ligands have taken, and it may be bonded to more. NMe₂ is dimethylamido.", "surface": "α-cristobalite SiO₂(101) with 4.9 single silanols per nm², carrying the product of O–H* + TaCl₅ → O–TaCl₄* + HCl, and then of O–TaCl₄* + H₂O → O–TaCl₃(OH)* + HCl, and then of O–TaCl₃(OH)* + H₂O → O–TaCl₂(OH)₂* + HCl, and then of O–TaCl₂(OH)₂* + H₂O → O–TaCl(OH)₃* + HCl, and then of O–TaCl(OH)₃* + H₂O → O–Ta(OH)₄* + HCl. Its Ta atom is bonded to one O and one OH of the face's own", "molecules": ["TaCl₅, tantalum pentachloride", "H₂O, water", "Zr(NMe₂)₄, tetrakis(dimethylamido)zirconium (TDMAZ)", "HNMe₂, dimethylamine"], "series": [{"series": "on α-cristobalite SiO₂(101) with 4.9 single silanols per nm²: first TaCl₅ binds at O–H and loses Cl as HCl; then H₂O replaces the grafted group's Cl with OH, releasing HCl (four times); and in this step M(NMe₂)₄ binds at the grafted group's O–H and loses NMe₂ as HNMe₂", "what_changes": "the central atom M", "here": "Zr"}, {"series": "on α-cristobalite SiO₂(101) with 4.9 single silanols per nm²: first TaCl₅ binds at O–H and loses Cl as HCl; then H₂O replaces the grafted group's Cl with OH, releasing HCl (four times); and in this step ZrL₄ binds at the grafted group's O–H and loses L as HL", "what_changes": "the ligand L", "here": "NMe₂"}, {"series": "on α-cristobalite SiO₂(101) with 4.9 single silanols per nm², at a grafted M–OH: Zr(NMe₂)₄ binds at O–H and loses NMe₂ as HNMe₂", "what_changes": "the hydroxide or amide that is grafted beneath", "here": "Ta(OH)₄"}], "method": {"slab": "The slab was cut from the bulk crystal, with two sheets of tetrahedra. Its lowest layers are held at the bulk's places, and their cut bonds are capped with H. Its top was annealed with the learned potential PET-MAD-S 1.6, and r²SCAN+rVV10 then chose among several forms. The cell has r²SCAN+rVV10's own lattice constants. For this record DFT relaxed all but the 40 held atoms of the slab's 120 (TaSi₃₂H₁₉O₆₈), in a periodic cell of 12.86 by 12.86 Å at 99° (1.63 nm²) that is 32.5 Å high. Any DFT that went into making the slab beforehand, as for its lattice constants, was done in our DFT code, another plane-wave PAW code.", "dft": "Plane-wave PAW DFT in VASP 6.6.1, with a cutoff of 500 eV, the Γ point alone, Gaussian smearing of 0.01 eV and a dipole correction. Each gas is one molecule in a box, at the same cutoff. The PAW datasets are VASP's C_GW_new, H_GW, N_GW_new, O_GW_new, Si, Ta_sv_GW and Zr_sv_GW, whose projectors are applied in real space on slabs. Structures were converged on r²SCAN+rVV10's own forces, to 0.03 eV/Å unless a doubt says otherwise, by our optimiser, in which a learned potential only chooses the next point. Each energy is then a single point from a fresh start, with its total moment held at a whole number. Where a closed shell on a slab had orbitals that polarise easily, or a narrow gap, a start with opposed moments was tried too, and a triplet if that won, if the gap was narrow or, in r²SCAN+rVV10, if one atom had filled and empty levels close together. A molecule with a small gap was tried at other total moments. Other methods began from r²SCAN+rVV10's moments, and on a slab kept an open shell's total. The lowest state is given, and that search can miss a lower one. The values in HSE06-D3(BJ), rev-vdW-DF2 and RPBE are such single points on r²SCAN+rVV10's structures, and not those methods' own minima or saddles. RPBE has no dispersion term, so can put a state that dispersion binds, as it does a large adsorbed molecule, far too high. Short launches in RPBE start each run, seed its spins, and print the charges of r²SCAN+rVV10's orbitals, which they then hold still. Their energies and forces, of which VASP can warn, aren't used.", "search": "Paths were searched with the potential PET-MAD (PET-MAD-S 1.6, learned from r²SCAN without spin), with D3(BJ) added. From 8 choices of reacting atoms it relaxed 224 poses with the bonds half made, tried to climb from 34 of them to saddles, and drove the bonds from 20 other starts, and found 19 paths, repeats included. The choices were of these sorts: at an OH bonded to one Ta, with that group's own hydrogen; at an OH bonded to one Ta, with the proton of a neighbour, an OH bonded to one Ta. A second learned potential made 169 further searches for saddles and relaxed 200 poses of the adsorbed gas. One of the lowest paths was then tried in DFT. A lower path, or another reaction altogether, may exist. Any barrier between the gas and the path's start wasn't searched for in DFT.", "zero_point_terms": "They are harmonic, from the vibrations of 16 atoms at and around the reacting bonds, with all the others held. Each is for r²SCAN+rVV10's own states, and needn't suit a method whose value is between others. None is given for a value whose free molecule isn't wholly among those atoms. DFT's are from central differences of 0.03 Å, which soften the turning of an X–H, so that a free H₂'s or HF's reads up to about 200i cm⁻¹. "}, "known_errors": ["This sort of step missed our check against measurements. Against 4 measured apparent activation energies, of silanes with silica's OH and of water with Al–CH₃, with zero-point terms added, r²SCAN+rVV10 was off by 0.27 eV on average (31% of their mean size), and too low in 2. On the same structures the error was 0.26 eV (30%) in HSE06-D3(BJ), 0.28 eV (33%) in rev-vdW-DF2, 0.48 eV (56%) in RPBE. Of 5 differences over 0.3 eV between those cases, r²SCAN+rVV10 had the right sign in 3, and was off by 0.45 eV (55%) on average. One reference was measured in supercritical CO₂, and one is our slope through two measured rates. No barrier of a metal precursor, or on a nitride, was checked. As a rough test of energies, one molecule's ligand exchanges in r²SCAN+rVV10 released this share of a whole cycle's measured heat, which includes the film's condensation: 72% for Al₂O₃. These checks, and any counts of repeated searches, are from calculations in our DFT code, another code. On our DFT code's structures for 81 cases, VASP's barriers and energies differed from that code's by a mean 0.016 eV in r²SCAN+rVV10 (1.4% of their mean size), by 0.009 eV or less in HSE06-D3(BJ) and RPBE (under 1%), and by 0.031 eV in rev-vdW-DF2 (3%). In the 38 quickest of 64 cases that were repeated whole, r²SCAN+rVV10's values differed by a median 0.013 eV (1%). But three of those searches ended with another path or site, and had values up to fourfold, or 1.5 eV, apart.", "In 97 random steps of this kind, searched with one potential, a second search with twice the tries found a path more than 0.1 eV lower, or one with no barrier, in 16, where barriers averaged 0.9 eV. Three slower ones hadn't ended, and neither search can find a mechanism that wasn't among its routes.", "In our DFT code, a finer k-mesh moved barriers and reaction energies by under 0.01 eV on average (under 1%), and by 0.17 eV at most.", "Energies are electronic ones, extrapolated to no smearing, with no zero-point, thermal or entropy terms and no spin–orbit coupling. They hold for this slab and coverage, and the slab's size wasn't varied for this case."], "doubts": ["Some of these results are doubtful; see the notes after them."], "reacting_bonds": {"site_and_mechanism": "at an OH bonded to one Ta, with that group's own hydrogen", "bonds_to_form": ["H118–N132", "Zr121–O117"], "bonds_to_break": ["O117–H118"], "bonds_free_to_break_or_stay": ["Zr121–N132"]}, "outcome": "No barrier was found along this path. DFT followed it downhill to the reacted state. It starts 0.21 eV below the reactants apart, with the gas's nearest atom 2.4 Å from one of the surface's. The path's largest rise is from the path's end to the products apart.", "values": [{"quantity": "barrier from the path's start to its end", "definition": "No saddle was found, in r²SCAN+rVV10. The other methods didn't test that.", "eV": {"r²SCAN+rVV10": 0.0}}, {"quantity": "largest rise", "definition": "Each method's own largest rise from one state to a later one, between the reactants and the products, among the states that it calculated. In r²SCAN+rVV10 it's from the path's end to the products apart.", "eV": {"r²SCAN+rVV10": 0.89, "HSE06-D3(BJ)": 0.87, "rev-vdW-DF2": 0.83, "RPBE": 0.0}, "agreement": "The slab's 3 methods with dispersion span 0.06 eV, or 7% of r²SCAN+rVV10's value.", "zero_point_term_to_add_eV": {"r²SCAN+rVV10": -0.08}}, {"quantity": "reaction energy", "definition": "The energy of the products apart less that of the reactants apart. It's negative where the step releases energy. The surface after was relaxed from this path's end, and may not be in its lowest form.", "eV": {"r²SCAN+rVV10": -1.63, "HSE06-D3(BJ)": -1.66, "rev-vdW-DF2": -1.49, "RPBE": -0.99}, "agreement": "The slab's 3 methods with dispersion agree on the sign, and span 0.17 eV, or 10% of r²SCAN+rVV10's value. RPBE, without dispersion, has the same sign as r²SCAN+rVV10."}, {"quantity": "reaction energy to the lowest product found", "definition": "The same equation's energy, to the lowest product of a separate search over sites and conformers, which a learned potential proposed and DFT relaxed. No path to that product was calculated. This case's series take this value. Its route or site, before it relaxed: at an OH on Ta, with the proton of a neighbour, an OH bonded to one Si and one Ta, with the protons on and beside the graft free to move. In it O103 is bonded to Si81 and Ta110; O111 is bonded to H113, Ta110 and Zr121; H113 is bonded to O111; O114 is bonded to H116 and Ta110; H116 is bonded to O114; O117 is bonded to H118, Ta110 and Zr121; H118 is bonded to O117; O119 is bonded to H120, Ta110 and Zr121; H120 is bonded to O119; Zr121 is bonded to N150, N141, N132, O119, O111 and O117.", "eV": {"r²SCAN+rVV10": -2.18, "HSE06-D3(BJ)": -2.13, "rev-vdW-DF2": -1.94, "RPBE": -1.07}, "agreement": "The slab's 3 methods with dispersion agree on the sign, and span 0.24 eV, or 11% of r²SCAN+rVV10's value. RPBE, without dispersion, has the same sign as r²SCAN+rVV10."}, {"quantity": "reaction energy before anything leaves", "definition": "The energy of the path's end less that of the reactants apart.", "eV": {"r²SCAN+rVV10": -2.52, "HSE06-D3(BJ)": -2.53, "rev-vdW-DF2": -2.32, "RPBE": -0.96}, "agreement": "The slab's 3 methods with dispersion agree on the sign, and span 0.21 eV, or 8% of r²SCAN+rVV10's value. RPBE, without dispersion, has the same sign as r²SCAN+rVV10."}, {"quantity": "desorption energy of what leaves", "definition": "The energy of the products apart less that of the path's end. It includes the surface's relaxation afterwards, and no barrier to it was searched for.", "eV": {"r²SCAN+rVV10": 0.89, "HSE06-D3(BJ)": 0.87, "rev-vdW-DF2": 0.83, "RPBE": -0.02}, "agreement": "The slab's 3 methods with dispersion agree on the sign, and span 0.06 eV, or 7% of r²SCAN+rVV10's value.", "zero_point_term_to_add_eV": {"r²SCAN+rVV10": -0.08}}], "notes": ["DFT's first path had no barrier, and ended on the surface, before anything left, at -2.52 eV from the reactants apart in r²SCAN+rVV10. It then tried the proposed paths whose products the potential put lower. That gave a path whose saddles and end reach -2.35 eV, and whose last energy, with any further reactions, is -1.64 eV. It was less sound or not clearly better, so this record gives the first. The first's last energy is -1.63 eV.", "In the search for the lowest product the protons around the graft could move. So its bridging O usually keeps an H, with a neighbouring group having lost one instead, and the graft can gain a further bond to the surface. The equation shows neither.", "HSE06-D3(BJ)'s exact exchange is on VASP's coarser grid (PRECFOCK = Fast). "], "states": {"about": "All of these are r²SCAN+rVV10's, unless a key names another method. An atom's number is its place in the cell, and a bonded neighbour is any atom within about 1.3 times the sum of the covalent radii, which at a saddle can be a mere contact. Energies count from the surface before the step, with any arriving gas far away. Stiff vibrations are the harmonic ones above 1300 cm⁻¹, of the atoms around the reacting bonds alone. A slab's gap and edges are those of the whole thin slab at its k-points, surface states and underside included, so they aren't the material's own. Where a molecule has no bound empty level, its LUMO is a state of its box. The dipole is the whole cell's, and is positive where its positive end is on top. Bader's charges are from VASP's smooth valence density, in basins that critic2 found, and in tests lay up to 0.23 e from those of our DFT code (about 6% of Si's, and 10% of H's). ", "in_order": [{"state": "the surface before the step", "is": "a minimum", "lengths_Å": {"O117–H118": 0.96}, "stiff_vibrations_per_cm": [3841], "bonded_neighbours_Å": {"O117": "H118 0.96, Ta110 1.88", "H118": "O117 0.96"}, "bader_charges_e": {"O117": -1.23, "H118": 0.69}, "gap_eV": {"r²SCAN+rVV10": 5.74, "HSE06-D3(BJ)": 6.96}, "band_edges_from_the_vacuum_eV": {"r²SCAN+rVV10": {"highest_filled": -7.53, "lowest_empty": -1.79}, "HSE06-D3(BJ)": {"highest_filled": -8.44, "lowest_empty": -1.47}}, "dipole_e_Å": 0.16}, {"state": "the arriving gas", "is": "a molecule of ZrC₈H₂₄N₄", "lengths_Å": {"Zr121–N132": 2.06}, "bonded_neighbours_Å": {"Zr121": "N141 2.06, N123 2.06, N150 2.06, N132 2.06", "N132": "C131 1.44, C133 1.45, Zr121 2.06"}, "bader_charges_e": {"Zr121": 2.34, "N132": -1.32}, "homo_lumo_gap_eV": {"r²SCAN+rVV10": 4.11, "HSE06-D3(BJ)": 4.74}}, {"state": "the path's start", "is": "no minimum, but the point from which DFT's free relaxation began, as the potential's search placed it", "energy_eV": -0.21, "lengths_Å": {"H118–N132": 3.14, "Zr121–O117": 4.59, "O117–H118": 0.96, "Zr121–N132": 2.07}}, {"state": "the path's end", "is": "a minimum", "energy_eV": -2.52, "lengths_Å": {"H118–N132": 1.02, "Zr121–O117": 2.08, "O117–H118": 2.63, "Zr121–N132": 2.5}, "bonded_neighbours_Å": {"O117": "Ta110 1.81, Zr121 2.08", "H118": "N132 1.02", "Zr121": "N150 2.05, N123 2.06, N141 2.08, N132 2.50, O117 2.08, C149 2.86", "N132": "H118 1.02, C133 1.47, C131 1.47, Zr121 2.50"}, "bader_charges_e": {"O117": -1.18, "H118": 0.42, "Zr121": 2.41, "N132": -1.18}, "gap_eV": {"r²SCAN+rVV10": 2.95, "HSE06-D3(BJ)": 3.86}, "dipole_e_Å": 0.24}, {"state": "the surface after the step", "is": "a minimum", "lengths_Å": {"Zr121–O117": 2.06}, "bonded_neighbours_Å": {"O117": "Ta110 1.83, Zr121 2.06", "Zr121": "N123 2.02, N141 2.03, N150 2.03, O117 2.06, C122 2.87"}, "bader_charges_e": {"O117": -1.2, "Zr121": 2.37}, "gap_eV": {"r²SCAN+rVV10": 3.76, "HSE06-D3(BJ)": 4.7}, "band_edges_from_the_vacuum_eV": {"r²SCAN+rVV10": {"highest_filled": -5.08, "lowest_empty": -1.32}, "HSE06-D3(BJ)": {"highest_filled": -5.69, "lowest_empty": -1.0}}, "dipole_e_Å": 0.51}, {"state": "the leaving gas", "is": "a molecule of C₂H₇N", "lengths_Å": {"H118–N132": 1.01}, "bonded_neighbours_Å": {"H118": "N132 1.01", "N132": "H118 1.01, C133 1.45, C131 1.45"}, "bader_charges_e": {"H118": 0.39, "N132": -1.14}, "homo_lumo_gap_eV": {"r²SCAN+rVV10": 5.13, "HSE06-D3(BJ)": 5.61}}]}, "structures": {"about": "Positions in Å of the reacting groups and the atoms that hold them, with the vacuum along +z. The slab is periodic in its plane, so two bonded atoms may be printed a cell apart. The minima and saddles are r²SCAN+rVV10's.", "the path's start": "Ta110 2.63 11.19 15.54; O117 1.29 10.83 16.82; H118 1.22 10.03 17.35; Zr121 -0.01 10.26 21.18; C122 -1.96 10.76 18.93; N123 -1.88 10.54 20.36; C124 -3.19 10.48 20.97; H125 -2.51 9.96 18.41; H126 -2.45 11.71 18.68; H127 -0.95 10.80 18.49; H128 -3.76 11.41 20.83; H129 -3.10 10.30 22.05; H130 -3.80 9.66 20.56; C131 2.32 8.64 19.67; N132 0.98 8.74 20.20; C133 0.26 7.48 20.13; H134 2.32 8.31 18.61; H135 2.82 9.60 19.73; H136 2.93 7.90 20.22; H137 -0.75 7.59 20.54; H138 0.76 6.68 20.70; H139 0.14 7.12 19.09; C140 1.02 13.12 20.19; N141 1.15 11.94 21.01; C142 2.30 12.02 21.90; H143 0.13 13.04 19.55; H144 1.89 13.26 19.53; H145 0.91 14.03 20.79; H146 2.37 11.12 22.52; H147 3.24 12.11 21.33; H148 2.24 12.89 22.57; C149 -0.69 10.81 24.00; N150 -0.24 9.72 23.16; C151 0.05 8.52 23.91; H152 -0.87 11.71 23.40; H153 -1.63 10.57 24.51; H154 0.05 11.07 24.77; H155 0.40 7.72 23.25; H156 0.83 8.69 24.68; H157 -0.84 8.15 24.44", "the path's end": "Ta110 2.53 11.19 15.54; O117 1.21 10.79 16.73; H118 -0.20 9.00 15.42; Zr121 -0.52 10.49 17.85; C122 -2.00 12.21 15.82; N123 -2.16 11.13 16.77; C124 -3.55 10.78 16.94; H125 -2.47 11.96 14.86; H126 -2.46 13.15 16.17; H127 -0.94 12.41 15.61; H128 -4.14 11.62 17.34; H129 -3.67 9.93 17.62; H130 -4.01 10.50 15.98; C131 0.69 7.56 16.54; N132 -0.39 8.53 16.31; C133 -1.69 7.85 16.19; H134 0.76 6.83 15.72; H135 1.64 8.09 16.63; H136 0.48 7.02 17.46; H137 -2.44 8.57 15.85; H138 -1.98 7.48 17.18; H139 -1.65 7.00 15.50; C140 0.30 13.35 18.51; N141 -0.02 12.07 19.10; C142 0.29 12.07 20.51; H143 0.09 13.36 17.44; H144 1.36 13.61 18.63; H145 -0.29 14.17 18.97; H146 0.07 11.10 20.96; H147 1.35 12.29 20.70; H148 -0.29 12.83 21.06; C149 -2.14 9.54 20.00; N150 -0.92 9.13 19.32; C151 -0.29 8.01 19.95; H152 -2.53 10.47 19.56; H153 -2.94 8.78 19.92; H154 -1.96 9.75 21.06; H155 0.69 7.81 19.51; H156 -0.12 8.19 21.03; H157 -0.89 7.09 19.87"}, "notes_on_the_results": {"doubts": ["This path's product lies 0.6 eV above the lowest that was found in r²SCAN+rVV10, so the rise to it is this path's alone, and the step's may be far lower."]}, "run_times": ["search for the lowest product with the learned potential PET-MAD and D3(BJ), 6 runs (118 to 157 atoms): 311 to 653 s each on 16 vCPUs (AMD EPYC, Intel Xeon).", "first guesses at the step's saddles with the learned potential PET-MAD and D3(BJ), 6 runs (118 to 157 atoms): 310 to 1,130 s each on 16 vCPUs (AMD EPYC, Intel Xeon).", "relaxations with a learned potential, and not DFT, 7 runs (116 to 157 atoms): 25 to 79 s each on one shared H100.", "checks of the proposed structures with the learned potential PET-MAD and D3(BJ), 7 runs (118 to 157 atoms): 32 to 589 s each on 8 vCPUs (AMD EPYC, Intel Xeon).", "r²SCAN+rVV10 relaxation in VASP, with the learned potential PET-MAD choosing the steps (112 atoms): 765 s on 16 vCPUs (AMD EPYC).", "r²SCAN+rVV10 single point in VASP, after a rough start in RPBE, 51 runs (112 to 157 atoms): 269 to 1,793 s each on 32 vCPUs (AMD EPYC, Intel Xeon).", "r²SCAN+rVV10 relaxation of a molecule in VASP, with the learned potential PET-MAD choosing the steps, 8 runs (3 to 37 atoms): 92 to 2,832 s each on 8 vCPUs (AMD EPYC, Intel Xeon).", "r²SCAN+rVV10 single point of a molecule in VASP, after a rough start in RPBE, 6 runs (3 to 37 atoms): 86 to 684 s each on 8 vCPUs (AMD EPYC, Intel Xeon).", "r²SCAN+rVV10 relaxation in VASP, with the learned potential PET-MAD choosing the steps, 46 runs (116 to 157 atoms): 262 to 4,685 s each on 32 vCPUs (AMD EPYC, Intel Xeon).", "search for the step's paths with the learned potential PET-MAD and D3(BJ) (157 atoms): 10,828 s on 16 vCPUs (AMD EPYC).", "searches for saddles and their ends with a learned potential, and not DFT, 3 runs (157 atoms): 43 to 128 s each on one shared H100.", "turning groups about their bonds, with no energies: 4 s on 4 vCPUs (AMD EPYC).", "r²SCAN+rVV10 search for saddles and their ends in VASP, with the learned potential PET-MAD choosing the steps, 2 runs (157 atoms): 4,195 to 9,860 s each on 32 vCPUs (AMD EPYC, Intel Xeon).", "relaxations with the learned potential PET-MAD and D3(BJ), 2 runs (147 atoms): 161 to 194 s each on 16 vCPUs (Intel Xeon).", "rev-vdW-DF2 single point in VASP, after a rough start in RPBE, 8 runs (120 to 157 atoms): 738 to 1,071 s each on 16 vCPUs (AMD EPYC, Intel Xeon).", "RPBE single point in VASP, after a rough start in RPBE, 8 runs (120 to 157 atoms): 431 to 723 s each on 16 vCPUs (AMD EPYC, Intel Xeon).", "HSE06-D3(BJ) single point in VASP, after a rough start in RPBE, 8 runs (120 to 157 atoms): 2,557 to 7,908 s each on 32 vCPUs (AMD EPYC, Intel Xeon).", "rev-vdW-DF2 single point of a molecule in VASP, after a rough start in RPBE, 2 runs (10 to 37 atoms): 66 to 6,648 s each on 8 vCPUs (AMD EPYC).", "RPBE single point of a molecule in VASP, after a rough start in RPBE, 2 runs (10 to 37 atoms): 33 to 1,437 s each on 8 vCPUs (AMD EPYC).", "HSE06-D3(BJ) single point of a molecule in VASP, after a rough start in RPBE, 2 runs (10 to 37 atoms): 47 to 253 s each on 8 vCPUs (AMD EPYC).", "r²SCAN+rVV10 force constants by finite differences in VASP, 6 runs (120 to 157 atoms): 2,336 to 17,638 s each on 32 vCPUs (AMD EPYC, Intel Xeon).", "r²SCAN+rVV10 force constants by finite differences in VASP, 2 runs (10 to 37 atoms): 1,930 to 15,279 s each on 8 vCPUs (AMD EPYC)."]}